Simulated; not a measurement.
{"formula": "CaBiGaO4", "space_group": "Cmcm", "property": "refractive index and optical absorption", "method": {"name": "r²SCAN with spin–orbit coupling, by independent particles, with the shift that would give HSE06's gap without the coupling, and without excitons, local fields or phonons", "program": "dft", "known_error": "In our tests it missed 15 measured gaps of compounds of Tl, Pb or Bi by 0.4 eV on average, mostly too low, and eight refractive indices were 4% too high."}, "notes": ["Each transition is smeared by 0.1 eV, which limits how well an onset is placed.", "The remaining notes are on the crystal's structure and ground state.", "With spin–orbit coupling a gap in r²SCAN is usually too narrow, so it needn't be nearer the real one than the gap without."], "caution": "Some of these results are doubtful; see the notes after them.", "structure": {"cell": {"a": 5.982, "b": 9.506, "c": 7.25}, "sites": [["Ca", "4a", 0, 0, 0], ["Bi", "4c", 0, 0.3312, 0.25], ["Ga", "4c", 0, 0.6508, 0.25], ["O", "8f", 0, 0.2415, 0.5453], ["O", "8g", 0.2301, 0.5118, 0.25]], "relaxed_in": "r²SCAN", "starting_structure": "a calculated one from the Alexandria database"}, "values": {"refractive_index_at_long_wavelengths": 2.15, "electronic_permittivity": 4.62, "refractive_index_at_589_nm": 2.28, "refractive_index_at_589_nm_by_polarisation": {"along a": 2.17, "along b": 2.28, "along c": 2.38}, "birefringence_at_long_wavelengths": 0.163, "birefringence_at_589_nm": 0.21, "abbe_number": null, "onset_of_direct_absorption_at_1_per_μm_eV": 2.88, "onset_above_band_gap_eV": 0.53, "onset_of_direct_absorption_at_10_per_μm_eV": 3.12, "direct_absorption_at_589_nm_per_μm": 0, "efficiency_of_an_ideal_solar_cell_0.5_μm_thick_by_direct_absorption_percent": 4.9}, "ground_state": {"method": "r²SCAN", "program": "dft", "energy_above_hull_meV_per_atom": 92, "magnetic_order": "none"}, "notes_on_the_results": {"notes": ["Every transition is moved up by 0.63 eV, which without the coupling would make the least direct gap 3.36 eV, as in HSE06. The coupling narrows r²SCAN's least direct gap by 0.54 eV, to 2.20 eV, which the shift makes 2.82 eV. It narrows r²SCAN's band gap by 0.40 eV, and the same change turns the 2.76 eV in HSE06 into 2.35 eV.", "The polarisations' onsets lie close together: their spread, from where one reaches 1 per μm to where all do, is 0.03 eV.", "Up to 10 eV, the mean ε₂, smoothed by 0.1 eV, has peaks of 4.1 at 5.5 eV, 3.5 at 7.8 eV and 3.5 at 9.1 eV.", "The mean index rises by 0.1382 from 656 to 486 nm, for an Abbe number of 9.3, which doesn't count, since with phonons the crystal would absorb some of that light across its indirect gap.", "Sunlight (AM1.5G) offers 8.1 mA/cm² above the band gap of 2.35 eV, of which a film 500 nm thick on a mirror, with no reflection at its front, absorbs 2.6 by direct transitions. With only the radiative loss of a perfect absorber with that gap, a film's efficiency would be 4.9%. With so indirect a gap a real film also absorbs with a phonon's help, as silicon does, and could be far more efficient.", "Without the coupling, by the same functional and shift, absorption would reach 1 per μm at 3.41 eV, which is 0.65 eV above its band gap of 2.76 eV; the index at 589 nm would be 2.20; the Abbe number would be 14.7; a film's efficiency would be 1.4%.", "The remaining notes are on the crystal's structure and ground state.", "Without spin–orbit coupling, a wide gap in r²SCAN of an oxide of Bi is typically within about 10% of the measured edge of absorption."]}, "run_times": {"this_property": ["r²SCAN single point (14 atoms, 48 k-points): 7 s on 4 vCPUs (AMD EPYC).", "HSE06 single point with band energies (14 atoms, 48 k-points, bands at 5 k-points): 24 s on 16 vCPUs (AMD EPYC).", "r²SCAN+SOC single point with band energies (14 atoms, 48 k-points, with a search for the band edges over many further k-points): 16 s on 16 vCPUs (AMD EPYC).", "r²SCAN+SOC single point with independent-particle optics (14 atoms, 64 k-points, 4,096-point k-mesh for the optics, 232 bands): 12 min on 16 vCPUs (AMD EPYC).", "r²SCAN single point with independent-particle optics (14 atoms, 64 k-points, 4,096-point k-mesh for the optics, 116 bands): 74 s on 16 vCPUs (AMD EPYC).", "r²SCAN single point with independent-particle optics (14 atoms, 96 k-points, 48-point k-mesh for the optics, 116 bands, k·p interpolation between the k-points): 49 s on 4 vCPUs (AMD EPYC).", "Together these used 3.9 vCPU-hours."]}}